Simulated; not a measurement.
{"formula": "RbYTe2O8", "space_group": "C2/c", "property": "refractive index and optical absorption", "method": {"name": "r²SCAN by independent particles, moved to HSE06's gap, without excitons, local fields, phonons or spin–orbit coupling", "program": "dft", "known_error": "In our tests on 54 crystals with direct gaps over 1.2 eV, it missed the refractive index measured below the gap by 3% on average, while Abbe numbers were about a quarter too high, and absorption near the edge was often only half the measured."}, "notes": ["If p, d or f levels of Te form a band edge, spin–orbit coupling mixes them, which can brighten a weak or forbidden transition, though not one that parity forbids, and can shrink the spread between polarisations.", "The onsets share the error of HSE06's gap. In our tests on 150 semiconductors to which it gave 1 to 4 eV, HSE06 missed the measured gap by 0.3 eV on average, and was up to about 1 eV too narrow in ionic ones.", "The remaining notes are on the crystal's structure and ground state.", "The gap in r²SCAN is typically 20 to 30% too narrow, by our tests."], "values": {"refractive_index_at_long_wavelengths": 1.91, "electronic_permittivity": 3.63, "refractive_index_at_589_nm": 1.94, "refractive_index_at_589_nm_by_polarisation": {"along b": 1.93, "at 17° from c": 1.93, "at 56° from a": 1.96}, "birefringence_at_long_wavelengths": 0.03, "birefringence_at_589_nm": 0.038, "abbe_number": 35, "onset_of_direct_absorption_at_1_per_μm_eV": 4.08, "onset_above_band_gap_eV": 0.18, "onset_of_direct_absorption_at_10_per_μm_eV": 4.78, "direct_absorption_at_589_nm_per_μm": 0, "efficiency_of_an_ideal_solar_cell_0.5_μm_thick_by_direct_absorption_percent": 0.0}, "structure": {"cell": {"a": 10.618, "b": 10.719, "c": 7.262, "beta": 129.34}, "sites": [["Rb", "4e", 0, 0.1996, 0.25], ["Y", "4e", 0, 0.786, 0.25], ["Te", "8f", 0.1919, 0.489, 0.6985], ["O", "8f", 0.0219, 0.3912, 0.9681], ["O", "8f", 0.1268, 0.083, 0.6856], ["O", "8f", 0.1829, 0.4295, 0.4331], ["O", "8f", 0.2225, 0.1612, 0.1379]], "relaxed_in": "r²SCAN", "starting_structure": "a guess, made by putting other elements into another crystal's structure, and relaxing or resizing it with learned potentials"}, "ground_state": {"method": "r²SCAN", "program": "dft", "energy_above_hull_meV_per_atom": 0, "magnetic_order": "none"}, "notes_on_the_results": {"notes": ["Every transition is moved up by 1.12 eV, which makes the least direct gap 3.91 eV, as in HSE06. That is also its band gap, to within 0.02 eV.", "The transition across r²SCAN's least direct gap, at Γ, is forbidden or nearly so: its Kane energy 2|p|²/m is under 0.01 eV. The first transition at that point whose mean Kane energy is 1 eV or more lies 0.56 eV higher.", "Some polarisation reaches 1 per μm at 4.00 eV, and at 4.39 eV all of them do, a spread of 0.40 eV. The first polarisation lies at 53° from c and the last along b, 90° apart.", "Up to 11 eV, the mean ε₂, smoothed by 0.1 eV, has a peak of 1.8 at 5.5 eV."]}, "run_times": {"this_property": ["HSE06 single point with band energies (24 atoms, 32 k-points, bands at 3 k-points): 50 s on 16 vCPUs (Intel Xeon).", "r²SCAN single point with independent-particle optics (24 atoms, 60 k-points, 180 bands, k·p interpolation between the k-points): 2.4 min on 4 vCPUs (Intel Xeon).", "r²SCAN single point with independent-particle optics (24 atoms, 60 k-points, 1 k-point for the optics, 48 empty bands): 50 s on 4 vCPUs (Intel Xeon).", "Together these used 26 vCPU-minutes."]}}